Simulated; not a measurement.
{"formula": "Cs4V2Se7", "space_group": "C2/m", "property": "Bader charges", "method": {"name": "r²SCAN+rVV10, with Bader's analysis of the density", "program": "our DFT code", "known_error": "In our tests on over 100 crystals, our DFT code's and VASP's mean charges of an element differed by 0.01 e in the median, and by about 0.3 e at most, in perchlorates, where our DFT code's match a calculation with all the electrons."}, "notes": ["Sites are numbered by element in the order of the structure's list, and are given only where an element's atoms differ by 0.05 e or more.", "A Bader charge is not an oxidation state: in a salt it's usually smaller, and in an alloy it also counts how the atoms share the space.", "Our own script averages the atoms' charges, and gives any maximum of the density on a bond between two like atoms of a non-metal or metalloid to those atoms."], "caution": "The crystal's structure or ground state is in some doubt; see the notes after the results.", "values": {"mean_charges_e": {"Cs": 0.81, "V": 1.44, "Se": -0.88}, "charges_of_unlike_sites_e": {"Se1": -0.96, "Se2": -0.91, "Se3": -0.84}, "mean_basin_volumes_Å3": {"Cs": 40.1, "V": 10.9, "Se": 41.8}}, "structure": {"cell": {"a": 13.431, "b": 7.641, "c": 9.774, "beta": 108.45}, "sites": [["Cs", "2a", 0, 0, 0], ["Cs", "2c", 0, 0, 0.5], ["Cs", "4i", 0.3446, 0, 0.2632], ["V", "4i", 0.3541, 0, 0.7924], ["Se", "2b", 0, 0.5, 0], ["Se", "4i", 0.2053, 0, 0.8523], ["Se", "8j", 0.1361, 0.2623, 0.3352]], "relaxed_in": "r²SCAN+rVV10", "starting_structure": "a calculated one, made by putting other elements into a structure from the Materials Project or the Crystallography Open Database and relaxing it with the learned potential PET-OMat"}, "ground_state": {"method": "r²SCAN+rVV10", "program": "our DFT code", "energy_above_hull_meV_per_atom": 62, "magnetic_order": "none"}, "notes_on_the_results": {"notes": ["The remaining notes are on the crystal's structure and ground state.", "At its size, the gap in r²SCAN+rVV10 is typically 20 to 40% too narrow, by our tests, and can be under half the real one."]}, "run_times": {"this_property": ["Our DFT code, r²SCAN+rVV10 single point with Bader charges (13 atoms, 96 k-points): 28 s on 16 vCPUs (Intel Xeon)."]}}